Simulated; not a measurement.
{"material": "amorphous SiO₂/largely crystalline HfO₂ with an oxide layer of 50% Sr and 50% Zr, at 10.9×10¹⁴ cations/cm²", "family": "thinner and thicker dipole layers between amorphous silica and largely crystalline hafnia", "design": {"dopant": "Zr", "codopant": "Sr", "share": 50, "cations": 12}, "added_cations_1e14_per_cm2": {"Sr": 5.44, "Zr": 5.44}, "method": "Learned potentials made this structure. NEP89 quenched the two films, and PET-MAD relaxed them, and then, with every mass set to 25 u, melted the middle of the stack at 5000 K, held it at 3200 K for 4.5 ps, cooled it to 1400 K in 9 ps and then to 100 K, and relaxed it. r²SCAN at 500 eV (PAW, Γ point, dipole correction) then relaxed it for up to 12 steps, towards 0.12 eV/Å. Atoms tagged 0 stayed where the potentials put them, and those tagged 2 moved as one body. The undoped stacks' and crystalline oxides' values were calculated beforehand in the DFT code, with the same PAW files. A threshold shift is the vacuum step of a blank, which is the same stack with a layer of HfO₂, less this stack's. The blank's layer has as many cations as this one. What HSE06 adds to the blank is taken from a blank with eight. No cell was tested for whether bonds still join the silica to the hafnia.", "check_against_measurements": "At this dose the method failed its check. With La, Al and Y, mean shifts from the blank were 0.37 V off, where predicting no shift gives 0.29, though the three came out in the measured order. From the stack with no layer, which wasn't the check's zero, they were 0.20 V off. The measured values were interpolated or scaled from other doses, and the other elements and quantities are unchecked at this one. Measured with Sr alone, in other stacks: the most negative of five caps of unknown dose (Kirsch et al., Applied Physics Letters, 2008), whose shifts were 0.25 to 0.6 V in size (Sivasubramani et al., VLSI Symposium 2007). No measured shift was compared for Zr.", "limits": "There is no silicon channel, gate metal or fixed charge, and the layer was put at the interface by hand. The potentials have no explicit long-range electrostatics. PET-MAD's energies favour large dipoles more than r²SCAN's do, so it probably exaggerates differences between layers. The slab's free faces can set its gap. The melt's height is fixed by an assumed volume for each oxide, which the added thickness mostly repeats.", "note": "This is one small glass. Its step scatters from glass to glass by 0.6 to 1.2 V, depending on the layer, so only the mean of many is a prediction. A state's shares are as the DFT code divides it among the atoms, and another division would give other shares.", "zero_of_the_shifts": "The blank only adds HfO₂ to HfO₂, which should shift nothing, yet its vacuum step lies 0.41 ± 0.05 V from that of the stack with no layer, for an unknown cause. So the zero of these shifts is unsure by about that much, and those from the blank were mostly more negative than the measured ones.", "threshold_shift_of_all_cells_V": {"mean": -0.906, "standard_error": 0.074, "cells": 127, "mean_from_the_stack_with_no_layer": -0.501}, "r2SCAN": {"vacuum_step_hafnia_less_silica_eV": -0.366, "slab_gap_eV": 4.276, "highest_filled_state_shares": {"O": 0.96, "Si": 0.0, "Hf": 0.02, "Zr": 0.02, "Sr": 0.0}, "lowest_empty_state_shares": {"O": 0.63, "Si": 0.14, "Hf": 0.01, "Zr": 0.13, "Sr": 0.08}, "threshold_shift_V": -1.444, "largest_force_left_eV_per_angstrom": 0.115, "dopants": {"Sr": {"effective_coordination_number": 5.19, "oxygen_bond_angstrom": 2.558, "share_of_its_oxygens_on_Si": 0.69, "share_of_its_oxygens_on_Hf": 0.42}, "Zr": {"effective_coordination_number": 4.89, "oxygen_bond_angstrom": 2.06, "share_of_its_oxygens_on_Si": 0.42, "share_of_its_oxygens_on_Hf": 0.46}}, "Si_O_Si_bridges": 38, "oxygens_on_one_Si": 20, "O_O_bonds": 0}, "structure_from_the_learned_potentials": {"cell_angstrom": [10.5, 10.5, 31.0], "elements": "O Si Si Si O O O Si O O O Si Si O Si O Si Si Si O Si O O Si O O O Si Si O O O O O Si O O Si O O Si O O O O Si O O Si O O O O Si O Si O O O Si Si O O Si O O O O O O O O Hf O O Hf O O O O Hf O O Hf Hf O Hf O O O Hf O Hf O O O O O Hf O Hf O O O Hf O O Hf O O Hf Hf O O Hf O O O O Hf Hf O O O O Hf O Hf O O Hf O O O Hf O O O Hf O Hf O O Hf O Zr O O O O O Zr Sr Zr O Sr O O O Zr Sr O Sr O O O O O O Zr O Sr Zr Sr", "tags": "111000111110010001101110010110011100010110000011001010110000011100100001212122111212211222111112212121112212111121222211221111222212112222221121111111111111111111111111111111", "positions_angstrom": [[1.389, 2.56, 10.411], [2.872, 2.89, 11.08], [6.608, 7.062, 9.443], [1.159, 3.825, 6.232], [6.919, 7.622, 6.248], [6.469, 1.469, 6.47], [10.401, 4.601, 10.348], [10.414, 3.05, 10.93], [8.224, 1.425, 13.924], [9.759, 0.359, 10.543], [1.728, 10.031, 10.669], [8.874, 3.632, 6.558], [10.361, 4.846, 8.733], [5.959, 5.299, 18.201], [3.841, 4.795, 6.036], [1.033, 4.197, 7.819], [7.846, 0.888, 7.147], [8.374, 1.169, 10.173], [3.318, 10.329, 10.44], [4.77, 3.497, 5.637], [2.273, 5.04, 16.58], [9.067, 2.633, 10.07], [0.061, 5.729, 13.008], [8.081, 8.376, 7.132], [1.217, 0.791, 8.469], [6.487, 3.044, 13.026], [1.856, 8.238, 7.65], [9.306, 6.118, 14.03], [0.55, 10.439, 9.67], [8.982, 2.022, 6.851], [10.392, 9.069, 9.102], [8.269, 6.982, 13.092], [5.673, 7.761, 10.561], [8.439, 4.841, 14.526], [2.26, 1.358, 7.366], [3.602, 4.779, 7.635], [3.718, 9.927, 8.86], [6.866, 1.508, 12.919], [2.317, 4.683, 5.444], [7.341, 1.015, 11.381], [10.293, 3.294, 16.983], [7.567, 8.204, 8.691], [1.594, 2.268, 6.218], [10.159, 4.002, 5.606], [4.715, 6.122, 5.714], [6.066, 3.047, 6.52], [2.634, 3.819, 12.36], [3.567, 1.353, 11.009], [0.318, 7.854, 8.125], [0.245, 6.421, 8.899], [5.895, 0.382, 13.512], [8.157, 9.908, 6.591], [1.751, 7.799, 13.564], [4.162, 3.597, 8.578], [2.357, 5.313, 14.991], [4.665, 7.846, 11.827], [7.372, 3.883, 5.996], [3.384, 2.216, 8.179], [7.768, 0.681, 8.732], [3.17, 9.232, 7.483], [5.41, 7.195, 6.724], [3.891, 3.799, 10.135], [7.531, 6.039, 10.239], [2.944, 8.023, 17.404], [5.585, 6.609, 8.239], [2.811, 0.039, 6.59], [1.515, 0.312, 14.608], [9.612, 7.793, 7.005], [8.996, 4.578, 7.88], [4.389, 8.449, 6.792], [5.712, 3.369, 8.092], [5.411, 7.973, 13.241], [4.237, 0.043, 25.128], [9.58, 5.377, 21.748], [5.71, 0.044, 23.743], [0.483, 1.948, 20.085], [2.945, 8.801, 25.5], [8.23, 7.042, 23.548], [7.209, 0.101, 19.681], [7.16, 8.812, 21.862], [0.611, 8.782, 14.927], [8.233, 3.543, 23.549], [9.736, 8.782, 21.579], [4.237, 3.544, 25.13], [6.822, 5.296, 24.034], [4.725, 7.268, 20.298], [0.466, 5.288, 20.334], [5.705, 7.045, 23.74], [0.138, 1.793, 25.551], [0.138, 8.795, 25.553], [5.801, 1.668, 20.153], [1.801, 5.246, 21.943], [8.384, 3.526, 21.419], [7.095, 1.666, 21.9], [1.788, 1.855, 21.886], [2.984, 0.045, 23.542], [5.385, 8.792, 25.556], [1.812, 6.854, 20.055], [9.489, 3.543, 25.131], [7.09, 5.334, 21.864], [1.571, 5.298, 24.028], [10.28, 2.576, 15.486], [10.17, 9.715, 16.605], [4.314, 1.863, 21.541], [1.575, 1.796, 24.027], [0.453, 7.047, 23.738], [1.724, 3.609, 19.964], [6.825, 1.794, 24.036], [9.558, 1.727, 21.482], [8.794, 3.88, 17.106], [3.098, 0.21, 21.392], [8.448, 7.133, 21.402], [5.709, 3.545, 23.743], [9.863, 7.016, 19.67], [1.574, 8.796, 24.026], [0.458, 0.046, 23.737], [0.136, 5.295, 25.553], [5.383, 5.295, 25.556], [7.175, 7.037, 19.814], [3.18, 3.571, 21.383], [9.487, 7.044, 25.13], [8.235, 0.038, 23.55], [5.23, 1.704, 18.259], [2.575, 8.758, 15.983], [4.728, 10.138, 20.354], [8.436, 10.445, 21.374], [2.982, 3.546, 23.546], [9.492, 0.042, 25.129], [8.196, 5.296, 25.504], [8.198, 1.796, 25.505], [0.701, 8.692, 20.036], [2.942, 5.3, 25.499], [4.326, 5.24, 21.758], [3.675, 6.563, 11.913], [6.823, 8.794, 24.033], [2.978, 7.054, 23.544], [0.457, 3.546, 23.738], [2.946, 1.797, 25.499], [4.234, 7.046, 25.128], [5.386, 1.794, 25.556], [3.171, 6.896, 21.475], [6.937, 3.449, 20.054], [8.196, 8.794, 25.506], [5.786, 5.363, 20.236], [4.437, 8.485, 17.864], [2.122, 5.838, 13.141], [1.828, 0.343, 19.846], [9.83, 9.746, 13.691], [9.818, 10.351, 19.556], [1.804, 8.713, 18.346], [6.067, 3.505, 15.929], [10.34, 1.23, 13.942], [6.471, 5.313, 12.532], [8.62, 10.34, 17.762], [3.184, 3.771, 16.952], [3.768, 9.835, 13.994], [0.755, 4.635, 17.082], [7.953, 1.263, 16.648], [10.326, 2.59, 12.448], [7.837, 2.983, 15.438], [1.87, 0.447, 17.223], [0.269, 2.104, 17.997], [9.535, 7.15, 11.112], [2.108, 8.827, 21.716], [9.72, 3.703, 19.874], [2.752, 6.401, 17.336], [4.456, 3.76, 19.762], [7.346, 8.783, 17.674], [3.951, 9.317, 11.531], [5.877, 8.725, 19.278], [9.81, 7.14, 15.222], [7.467, 9.1, 14.168], [5.042, 3.589, 17.634], [8.225, 6.292, 17.646]]}, "structure_after_r2SCAN": {"cell_angstrom": [10.5, 10.5, 31.0], "elements": "O Si Si Si O O O Si O O O Si Si O Si O Si Si Si O Si O O Si O O O Si Si O O O O O Si O O Si O O Si O O O O Si O O Si O O O O Si O Si O O O Si Si O O Si O O O O O O O O Hf O O Hf O O O O Hf O O Hf Hf O Hf O O O Hf O Hf O O O O O Hf O Hf O O O Hf O O Hf O O Hf Hf O O Hf O O O O Hf Hf O O O O Hf O Hf O O Hf O O O Hf O O O Hf O Hf O O Hf O Zr O O O O O Zr Sr Zr O Sr O O O Zr Sr O Sr O O O O O O Zr O Sr Zr Sr", "tags": "111000111110010001101110010110011100010110000011001010110000011100100001212122111212211222111112212121112212111121222211221111222212112222221121111111111111111111111111111111", "positions_angstrom": [[1.416, 2.551, 10.366], [2.885, 2.87, 11.062], [6.62, 7.056, 9.438], [1.159, 3.825, 6.232], [6.919, 7.622, 6.248], [6.469, 1.469, 6.47], [10.429, 4.596, 10.336], [10.446, 3.047, 10.889], [8.277, 1.395, 13.836], [9.77, 0.354, 10.542], [1.736, 10.026, 10.662], [8.874, 3.632, 6.558], [10.361, 4.846, 8.733], [6.087, 5.344, 17.976], [3.841, 4.795, 6.036], [1.033, 4.197, 7.819], [7.846, 0.888, 7.147], [8.399, 1.175, 10.147], [3.326, 10.317, 10.436], [4.77, 3.497, 5.637], [2.316, 5.038, 16.449], [9.112, 2.623, 10.007], [0.032, 5.723, 12.897], [8.081, 8.376, 7.132], [1.217, 0.791, 8.469], [6.59, 3.054, 12.959], [1.856, 8.238, 7.65], [9.33, 6.131, 13.957], [0.557, 10.437, 9.668], [8.982, 2.022, 6.851], [10.392, 9.069, 9.102], [8.276, 7.042, 13.092], [5.706, 7.784, 10.55], [8.453, 4.867, 14.447], [2.26, 1.358, 7.366], [3.602, 4.779, 7.635], [3.718, 9.927, 8.86], [6.914, 1.507, 12.86], [2.317, 4.683, 5.444], [7.341, 1.018, 11.322], [10.359, 3.283, 16.849], [7.567, 8.204, 8.691], [1.594, 2.268, 6.218], [10.159, 4.002, 5.606], [4.715, 6.122, 5.714], [6.066, 3.047, 6.52], [2.632, 3.784, 12.342], [3.58, 1.335, 11.01], [0.318, 7.854, 8.125], [0.245, 6.421, 8.899], [5.936, 0.406, 13.475], [8.157, 9.908, 6.591], [1.707, 7.789, 13.326], [4.162, 3.597, 8.578], [2.329, 5.357, 14.868], [4.698, 7.836, 11.816], [7.372, 3.883, 5.996], [3.384, 2.216, 8.179], [7.768, 0.681, 8.732], [3.17, 9.232, 7.483], [5.41, 7.195, 6.724], [3.908, 3.787, 10.134], [7.551, 6.044, 10.234], [3.024, 8.01, 17.209], [5.585, 6.609, 8.239], [2.811, 0.039, 6.59], [1.567, 0.283, 14.468], [9.612, 7.793, 7.005], [8.996, 4.578, 7.88], [4.389, 8.449, 6.792], [5.712, 3.369, 8.092], [5.429, 7.982, 13.232], [4.427, 0.067, 24.909], [9.752, 5.398, 21.534], [5.9, 0.068, 23.524], [0.646, 1.967, 19.916], [3.135, 8.825, 25.281], [8.42, 7.067, 23.33], [7.363, 0.105, 19.455], [7.326, 8.835, 21.644], [0.665, 8.756, 14.78], [8.423, 3.568, 23.331], [9.904, 8.792, 21.397], [4.427, 3.568, 24.912], [7.011, 5.321, 23.815], [4.862, 7.302, 20.067], [0.623, 5.306, 20.119], [5.894, 7.069, 23.522], [0.328, 1.817, 25.332], [0.328, 8.819, 25.334], [5.969, 1.674, 19.927], [1.975, 5.268, 21.718], [8.536, 3.547, 21.2], [7.262, 1.68, 21.667], [1.963, 1.877, 21.67], [3.174, 0.069, 23.323], [5.575, 8.817, 25.337], [1.956, 6.882, 19.857], [9.679, 3.568, 24.912], [7.264, 5.365, 21.635], [1.761, 5.322, 23.81], [10.374, 2.591, 15.346], [10.239, 9.736, 16.416], [4.481, 1.891, 21.29], [1.764, 1.82, 23.808], [0.643, 7.071, 23.519], [1.878, 3.625, 19.754], [7.014, 1.818, 23.817], [9.721, 1.744, 21.29], [8.856, 3.852, 16.97], [3.267, 0.235, 21.168], [8.606, 7.149, 21.185], [5.899, 3.569, 23.525], [10.004, 7.038, 19.462], [1.764, 8.82, 23.807], [0.648, 0.07, 23.518], [0.326, 5.319, 25.334], [5.573, 5.319, 25.338], [7.321, 7.076, 19.591], [3.346, 3.604, 21.167], [9.677, 7.069, 24.911], [8.425, 0.062, 23.331], [5.354, 1.752, 18.046], [2.629, 8.689, 15.77], [4.876, 10.161, 20.099], [8.6, 10.458, 21.17], [3.172, 3.57, 23.327], [9.682, 0.066, 24.911], [8.386, 5.321, 25.285], [8.388, 1.82, 25.286], [0.845, 8.701, 19.856], [3.132, 5.324, 25.281], [4.5, 5.277, 21.545], [3.742, 6.527, 11.869], [7.013, 8.818, 23.815], [3.168, 7.078, 23.325], [0.647, 3.571, 23.519], [3.136, 1.821, 25.28], [4.424, 7.07, 24.91], [5.576, 1.818, 25.337], [3.328, 6.918, 21.263], [7.081, 3.476, 19.837], [8.386, 8.818, 25.288], [5.939, 5.401, 20.02], [4.523, 8.493, 17.621], [2.108, 5.829, 13.014], [1.991, 0.37, 19.627], [9.857, 9.706, 13.567], [9.961, 10.347, 19.375], [1.894, 8.732, 18.132], [6.11, 3.523, 15.727], [10.381, 1.191, 13.854], [6.486, 5.348, 12.576], [8.719, 10.368, 17.609], [3.247, 3.768, 16.755], [3.832, 9.882, 13.927], [0.81, 4.637, 16.989], [8.02, 1.263, 16.487], [10.341, 2.589, 12.396], [7.884, 2.989, 15.302], [1.994, 0.467, 17.049], [0.356, 2.077, 17.826], [9.519, 7.264, 11.114], [2.283, 8.857, 21.498], [9.872, 3.712, 19.674], [2.836, 6.385, 17.199], [4.584, 3.831, 19.538], [7.441, 8.816, 17.404], [3.959, 9.293, 11.506], [5.988, 8.73, 19.036], [9.889, 7.106, 15.16], [7.494, 9.138, 14.272], [5.118, 3.643, 17.453], [8.388, 6.307, 17.436]]}, "run_times": ["melt and quench of 2 cells with the learned potential PET-MAD, 64 runs (174 atoms): 2,868 to 5,263 s each on 4 vCPUs (AMD EPYC, Intel Xeon).", "r²SCAN relaxation, 127 runs (174 atoms): 126 to 1,047 s each on 16 vCPUs (AMD EPYC, Intel Xeon).", "HSE06 single point, 4 runs (174 atoms): 421 to 773 s each on 16 vCPUs (AMD EPYC)."]}